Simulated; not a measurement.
{"material": "amorphous Mg₂Ta₂O₇ on monolayer WS₂", "family": "amorphous insulators on monolayer channels", "design": {"channel": "WS2", "host": "Ta", "guest": "Mg", "share": 0.5, "nitrogen": 0}, "what": "one periodic stack of amorphous Mg₂Ta₂O₇ and monolayer WS₂, with two interfaces", "formula": "Mg22Ta22W12H8O81S24", "method": "A stack is periodic, with one perfect trigonal prismatic sheet of 12 formula units between the two faces of a film of the insulator. The film was melted and quenched alone by the learned potential PET-MAD, with every mass set to 25 u, and four hydrogens on each face, which extra anions balance (two H₂O in an oxide). Restraints kept it within 21 Å, the anions apart, and each hydrogen on an anion near its face. That potential, with D3's dispersion, laid the sheet on the film and set the stack's height. Then r²SCAN+rVV10 relaxed its atoms for up to about eight steps at Γ, and r²SCAN at one other k-point lined up the sheet and the film's middle by the potentials at their atoms. The insulator's edges are medians over 6 cells of the glass alone, which PET-MAD quenched and r²SCAN relaxed. They are from PBE0 with 1/ε∞ of exact exchange, in one snapshot of PET-MAD's zero-point and 300 K vibrations. The sheet is cut from the 2H crystal, as r²SCAN+rVV10 relaxes that. Its edges are the free sheet's in HSE06, each moved as spin–orbit coupling moves r²SCAN's. The code is our DFT code, but for the crystal, the spin–orbit shifts and the glass's ε∞, which are VASP's.", "check_against_measurements": {"summary": "This method failed its check, against 20 barriers for holes by photoemission on MoS₂ and WS₂ of one or more layers. A change of insulator was 1.31 eV off (root mean square), where 0.5 was allowed and predicting no change gives 1.28. The values were 1.0 eV off, and the worst, one each of TiO₂ and ZnO, 2.5 eV. Three changes of channel on silica were 0.95 eV off, against 0.57. Six conduction edges by internal photoemission were from 0.4 eV too low to 1.4 eV too high. These figures are from before hydrogen was tethered to the anions in the melt. The channel's gap, which the barrier for electrons subtracts, is unchecked, as are the density, the permittivity and the bonds.", "properties": {}}, "caveats": ["The barriers rest on the dipoles of the film's faces, which the potential and the assumed amount of hydrogen set, and the standard errors leave that out. The potential feels no long-range field, and nothing keeps a film unpolarised. So a stack's barriers are for the film's middle, between faces whose own can differ by 2 eV. An insulator that is grown on a sheet may meet it quite differently, and its screening of the sheet's gap isn't included.", "A stack has a gap if r²SCAN gives it over 0.3 eV at its one k-point. The others are averaged in, and the mean is unsound if they are the majority.", "By our own rule, a cell is partly crystallised if its cations' strongest Bragg peak is over half a perfect crystal's. Glassy ones have 0.15 to 0.4 of it, and some lie between.", "The hybrid's gaps of these glasses can miss those of real films by about 2 eV either way. Silica's is 9.9 eV against a measured 8.9 (Afanas'ev and Stesmans, 2000).", "The quick quench leaves defects in some films, such as molecules of water, or silicon with under four anions."], "this_stack": {"electron_barrier_ev": 2.088, "hole_barrier_ev": 2.113, "r2scan_gap_at_one_k_point_ev": 2.461}, "mean_of_all_stacks": {"electron_barrier_ev": 1.782, "hole_barrier_ev": 2.42, "percent_with_a_gap": 100.0}, "partly_crystallised": false, "strongest_bragg_peak_of_the_cations": 0.179, "closest_pair_across_without_hydrogen": {"atoms": "S–O", "angstrom": 2.74}, "hydrogens_on_no_anion": 0, "oxygens_with_two_or_more_hydrogens": 2, "quench_ps": 14.7, "structure_from_learned_potential": {"lattice_angstrom": [[10.97, 0.0, 0.0], [-5.485, 9.5, 0.0], [0.0, 0.0, 25.995]], "sites_fractional": [["W", 0.1625, 0.6718, 0.0549], ["S", 0.8298, 0.3382, 0.994], ["S", 0.8278, 0.3401, 0.1126], ["W", 0.3286, 0.0048, 0.0538], ["S", 0.9972, 0.6722, 0.9941], ["S", 0.9953, 0.6715, 0.1144], ["W", 0.1631, 0.1712, 0.0539], ["S", 0.8295, 0.8389, 0.9941], ["S", 0.8292, 0.8386, 0.1144], ["W", 0.33, 0.5048, 0.0547], ["S", 0.9952, 0.1706, 0.9948], ["S", 0.9963, 0.1712, 0.1141], ["W", 0.496, 0.8381, 0.0541], ["S", 0.1633, 0.5052, 0.9956], ["S", 0.1621, 0.5045, 0.1149], ["W", 0.4956, 0.3382, 0.0536], ["S", 0.1619, 0.0042, 0.9938], ["S", 0.1628, 0.0051, 0.1141], ["W", 0.6626, 0.6716, 0.054], ["S", 0.3289, 0.3388, 0.9937], ["S", 0.3293, 0.3376, 0.1142], ["W", 0.8286, 0.0045, 0.0544], ["S", 0.4956, 0.6713, 0.9941], ["S", 0.4966, 0.6724, 0.1144], ["W", 0.6616, 0.1711, 0.0537], ["S", 0.3284, 0.8372, 0.9941], ["S", 0.3298, 0.8392, 0.1142], ["W", 0.829, 0.5064, 0.0535], ["S", 0.4955, 0.1713, 0.9936], ["S", 0.4958, 0.1718, 0.1138], ["W", 0.9959, 0.8382, 0.0542], ["S", 0.6622, 0.5053, 0.9934], ["S", 0.6622, 0.5048, 0.1138], ["W", 0.996, 0.3379, 0.0547], ["S", 0.6629, 0.0049, 0.994], ["S", 0.6624, 0.0059, 0.1141], ["Mg", 0.2112, 0.2952, 0.4756], ["O", 0.1491, 0.6534, 0.4987], ["Ta", 0.9061, 0.3845, 0.7541], ["Mg", 0.2427, 0.3388, 0.7267], ["Mg", 0.1054, 0.9302, 0.5682], ["O", 0.2052, 0.0754, 0.7672], ["O", 0.2852, 0.3571, 0.6476], ["O", 0.9673, 0.803, 0.2993], ["O", 0.4561, 0.3196, 0.3011], ["O", 0.4707, 0.185, 0.7921], ["O", 0.8757, 0.9717, 0.3637], ["O", 0.4917, 0.2063, 0.688], ["Ta", 0.7645, 0.7532, 0.5239], ["O", 0.1218, 0.7018, 0.3681], ["O", 0.3252, 0.136, 0.5791], ["O", 0.4653, 0.0398, 0.3699], ["O", 0.5044, 0.9423, 0.7257], ["Ta", 0.982, 0.9894, 0.3081], ["Ta", 0.7842, 0.3899, 0.5332], ["O", 0.968, 0.5964, 0.7461], ["O", 0.5406, 0.4693, 0.4139], ["Mg", 0.094, 0.4812, 0.4616], ["O", 0.2358, 0.0849, 0.8686], ["O", 0.6732, 0.5093, 0.6803], ["O", 0.6116, 0.2713, 0.4757], ["O", 0.0792, 0.4323, 0.3882], ["Ta", 0.1774, 0.5559, 0.3351], ["O", 0.8621, 0.2022, 0.3257], ["O", 0.0515, 0.4581, 0.8055], ["Ta", 0.5873, 0.1192, 0.4299], ["Mg", 0.2834, 0.8597, 0.5034], ["Mg", 0.0488, 0.9633, 0.8323], ["Mg", 0.9396, 0.1828, 0.6684], ["O", 0.2913, 0.158, 0.4645], ["O", 0.6094, 0.9391, 0.2784], ["Ta", 0.3902, 0.72, 0.7446], ["O", 0.1192, 0.8774, 0.4915], ["O", 0.8696, 0.2072, 0.7839], ["O", 0.8933, 0.863, 0.4607], ["O", 0.3364, 0.7504, 0.328], ["O", 0.7697, 0.0049, 0.6615], ["O", 0.9024, 0.7893, 0.5749], ["O", 0.1601, 0.6236, 0.6499], ["O", 0.1897, 0.4376, 0.2784], ["Mg", 0.2968, 0.3478, 0.3116], ["O", 0.7905, 0.9592, 0.5274], ["Ta", 0.7671, 0.1104, 0.2685], ["O", 0.3052, 0.5045, 0.4606], ["O", 0.9383, 0.3496, 0.6892], ["Ta", 0.6196, 0.3199, 0.3107], ["O", 0.0983, 0.0399, 0.6323], ["Ta", 0.1093, 0.0132, 0.4448], ["O", 0.4469, 0.3948, 0.8614], ["O", 0.4742, 0.7308, 0.6706], ["O", 0.7261, 0.3606, 0.7632], ["Mg", 0.4395, 0.5729, 0.5375], ["O", 0.1991, 0.3009, 0.8054], ["O", 0.9348, 0.7741, 0.6886], ["O", 0.8779, 0.0072, 0.2555], ["O", 0.9391, 0.5187, 0.5748], ["O", 0.9946, 0.7586, 0.8236], ["Mg", 0.4443, 0.2565, 0.5171], ["Mg", 0.9416, 0.2101, 0.3927], ["O", 0.7548, 0.511, 0.2981], ["O", 0.2904, 0.5892, 0.5733], ["O", 0.8869, 0.4495, 0.4692], ["O", 0.772, 0.5848, 0.5012], ["Mg", 0.1152, 0.7282, 0.6964], ["Mg", 0.9723, 0.6748, 0.467], ["O", 0.2149, 0.8273, 0.5778], ["Ta", 0.2836, 0.8995, 0.3459], ["O", 0.8631, 0.216, 0.2067], ["Ta", 0.8784, 0.7088, 0.7638], ["O", 0.5824, 0.7685, 0.3873], ["Ta", 0.5801, 0.9309, 0.6616], ["O", 0.6216, 0.6877, 0.2735], ["O", 0.7957, 0.2273, 0.5484], ["O", 0.0258, 0.2311, 0.5999], ["O", 0.0713, 0.1559, 0.4241], ["O", 0.0189, 0.5367, 0.2951], ["O", 0.6288, 0.6656, 0.5787], ["O", 0.6955, 0.5972, 0.7837], ["O", 0.6522, 0.2102, 0.2651], ["O", 0.2792, 0.5332, 0.7254], ["O", 0.141, 0.1592, 0.3118], ["Mg", 0.5121, 0.5475, 0.8099], ["Ta", 0.0199, 0.2514, 0.8315], ["Mg", 0.4984, 0.1736, 0.6145], ["O", 0.8653, 0.6191, 0.3955], ["Ta", 0.9375, 0.6376, 0.3301], ["Mg", 0.7082, 0.4556, 0.4314], ["Ta", 0.1446, 0.6354, 0.5771], ["O", 0.9699, 0.0789, 0.8562], ["O", 0.2128, 0.9323, 0.6956], ["O", 0.2531, 0.763, 0.7653], ["Mg", 0.5237, 0.7708, 0.3176], ["O", 0.1703, 0.643, 0.8864], ["Ta", 0.0755, 0.9905, 0.705], ["O", 0.3515, 0.5281, 0.3532], ["Mg", 0.1046, 0.6584, 0.8163], ["Mg", 0.7727, 0.6715, 0.6321], ["O", 0.024, 0.2932, 0.4902], ["Ta", 0.2154, 0.2257, 0.5932], ["Mg", 0.7511, 0.9052, 0.4249], ["O", 0.2646, 0.9469, 0.2844], ["O", 0.0688, 0.1611, 0.7121], ["O", 0.7424, 0.0927, 0.4285], ["O", 0.9318, 0.9047, 0.7641], ["Ta", 0.4708, 0.5873, 0.4183], ["O", 0.1567, 0.9535, 0.3833], ["Ta", 0.3295, 0.213, 0.8191], ["O", 0.5828, 0.6898, 0.4815], ["O", 0.036, 0.3472, 0.8957], ["O", 0.6133, 0.3374, 0.5696], ["O", 0.4319, 0.3907, 0.7572], ["Mg", 0.2968, 0.5482, 0.6476], ["O", 0.5291, 0.0144, 0.6132], ["O", 0.336, 0.3602, 0.5407], ["O", 0.4597, 0.9784, 0.4714], ["Ta", 0.9223, 0.1516, 0.5378], ["O", 0.4829, 0.7034, 0.799], ["O", 0.6623, 0.2978, 0.3789], ["O", 0.0842, 0.1065, 0.5315], ["Mg", 0.3819, 0.0347, 0.7382], ["Ta", 0.5805, 0.3691, 0.7273], ["H", 0.839, 0.2841, 0.1946], ["H", 0.6929, 0.7667, 0.254], ["H", 0.1099, 0.3926, 0.2556], ["H", 0.6591, 0.6264, 0.2817], ["H", 0.4363, 0.3916, 0.8982], ["H", 0.131, 0.5447, 0.8973], ["H", 0.0243, 0.2929, 0.9267], ["H", 0.2066, 0.7026, 0.9165]]}, "structure_after_r2scan": {"lattice_angstrom": [[10.97, 0.0, 0.0], [-5.485, 9.5, 0.0], [0.0, 0.0, 25.995]], "sites_fractional": [["W", 0.1634, 0.6974, 0.0675], ["S", 0.8301, 0.3642, 0.0065], ["S", 0.8295, 0.3656, 0.1266], ["W", 0.33, 0.0305, 0.0669], ["S", 0.9977, 0.6982, 0.0066], ["S", 0.9963, 0.6976, 0.1275], ["W", 0.1644, 0.1969, 0.0661], ["S", 0.8303, 0.8639, 0.0065], ["S", 0.8302, 0.8638, 0.1273], ["W", 0.3305, 0.5307, 0.0671], ["S", 0.9966, 0.1968, 0.0066], ["S", 0.9989, 0.1966, 0.1264], ["W", 0.4969, 0.8639, 0.0671], ["S", 0.1637, 0.531, 0.0073], ["S", 0.1633, 0.53, 0.1278], ["W", 0.4972, 0.3638, 0.0666], ["S", 0.1637, 0.0298, 0.0061], ["S", 0.1639, 0.0313, 0.1272], ["W", 0.6634, 0.6973, 0.0668], ["S", 0.331, 0.3649, 0.006], ["S", 0.3303, 0.3632, 0.1269], ["W", 0.83, 0.0303, 0.0669], ["S", 0.4966, 0.6973, 0.0066], ["S", 0.497, 0.6974, 0.1275], ["W", 0.6633, 0.1971, 0.067], ["S", 0.3298, 0.8633, 0.0068], ["S", 0.3304, 0.8644, 0.1276], ["W", 0.8302, 0.5315, 0.0665], ["S", 0.4969, 0.1968, 0.0064], ["S", 0.4966, 0.1973, 0.1273], ["W", 0.9973, 0.8645, 0.0669], ["S", 0.6634, 0.531, 0.0062], ["S", 0.6635, 0.5306, 0.1271], ["W", 0.9967, 0.3637, 0.0672], ["S", 0.6633, 0.0304, 0.0067], ["S", 0.6638, 0.0308, 0.1275], ["Mg", 0.203, 0.2794, 0.4711], ["O", 0.1454, 0.6471, 0.4956], ["Ta", 0.9107, 0.3823, 0.7521], ["Mg", 0.2418, 0.3358, 0.7239], ["Mg", 0.0999, 0.9259, 0.5627], ["O", 0.1972, 0.0729, 0.7656], ["O", 0.2838, 0.352, 0.6436], ["O", 0.9705, 0.7837, 0.2886], ["O", 0.4526, 0.3043, 0.2977], ["O", 0.4692, 0.1799, 0.787], ["O", 0.8818, 0.9336, 0.3571], ["O", 0.4942, 0.2039, 0.6832], ["Ta", 0.7606, 0.747, 0.5198], ["O", 0.1239, 0.6926, 0.3609], ["O", 0.3199, 0.1264, 0.5741], ["O", 0.4677, 0.0339, 0.363], ["O", 0.5074, 0.9376, 0.7192], ["Ta", 0.9877, 0.9709, 0.3003], ["Ta", 0.7806, 0.3842, 0.5302], ["O", 0.9701, 0.5939, 0.744], ["O", 0.5375, 0.4571, 0.4109], ["Mg", 0.0983, 0.4763, 0.46], ["O", 0.2382, 0.0812, 0.8657], ["O", 0.6747, 0.5054, 0.6765], ["O", 0.6081, 0.2596, 0.4722], ["O", 0.0785, 0.4308, 0.3864], ["Ta", 0.1756, 0.5437, 0.3308], ["O", 0.8572, 0.1737, 0.3311], ["O", 0.0554, 0.459, 0.8042], ["Ta", 0.5838, 0.1091, 0.4255], ["Mg", 0.2759, 0.8539, 0.4988], ["Mg", 0.049, 0.9628, 0.8286], ["Mg", 0.9414, 0.181, 0.6637], ["O", 0.2826, 0.1438, 0.459], ["O", 0.6151, 0.9324, 0.2755], ["Ta", 0.3917, 0.7165, 0.7401], ["O", 0.1096, 0.8679, 0.4853], ["O", 0.8753, 0.2085, 0.7843], ["O", 0.8844, 0.8596, 0.4575], ["O", 0.3365, 0.7374, 0.3205], ["O", 0.771, 0.0028, 0.6572], ["O", 0.8993, 0.7806, 0.5703], ["O", 0.1645, 0.627, 0.647], ["O", 0.1776, 0.4161, 0.2759], ["Mg", 0.2922, 0.3323, 0.3072], ["O", 0.7867, 0.9515, 0.5298], ["Ta", 0.7755, 0.1035, 0.2701], ["O", 0.2996, 0.4911, 0.4564], ["O", 0.9481, 0.3488, 0.6879], ["Ta", 0.6151, 0.3041, 0.3084], ["O", 0.0948, 0.0345, 0.6285], ["Ta", 0.1023, 0.0003, 0.4361], ["O", 0.4518, 0.391, 0.8571], ["O", 0.4752, 0.7232, 0.6664], ["O", 0.7274, 0.3528, 0.7585], ["Mg", 0.4356, 0.564, 0.5344], ["O", 0.2018, 0.3014, 0.8036], ["O", 0.9361, 0.7704, 0.6855], ["O", 0.8791, 0.9967, 0.2509], ["O", 0.9364, 0.5136, 0.5721], ["O", 0.9954, 0.7579, 0.8205], ["Mg", 0.4382, 0.2459, 0.5116], ["Mg", 0.9403, 0.2203, 0.3999], ["O", 0.7484, 0.4957, 0.296], ["O", 0.2836, 0.5793, 0.5693], ["O", 0.8836, 0.439, 0.4665], ["O", 0.7704, 0.578, 0.4972], ["Mg", 0.118, 0.7286, 0.6946], ["Mg", 0.9697, 0.6626, 0.4635], ["O", 0.2093, 0.8231, 0.573], ["Ta", 0.2867, 0.8888, 0.3387], ["O", 0.8994, 0.2406, 0.2169], ["Ta", 0.8785, 0.7047, 0.7608], ["O", 0.5771, 0.7538, 0.3821], ["Ta", 0.5807, 0.9228, 0.6551], ["O", 0.6249, 0.6805, 0.2672], ["O", 0.7965, 0.2244, 0.5468], ["O", 0.0268, 0.2312, 0.595], ["O", 0.0664, 0.1445, 0.4168], ["O", 0.0094, 0.5153, 0.2922], ["O", 0.6254, 0.6598, 0.5754], ["O", 0.6953, 0.587, 0.7801], ["O", 0.6609, 0.2021, 0.2636], ["O", 0.2777, 0.5294, 0.7215], ["O", 0.1439, 0.1416, 0.3057], ["Mg", 0.5126, 0.5423, 0.8057], ["Ta", 0.026, 0.2549, 0.832], ["Mg", 0.4936, 0.1652, 0.61], ["O", 0.869, 0.611, 0.3915], ["Ta", 0.9347, 0.6229, 0.3248], ["Mg", 0.709, 0.4481, 0.4275], ["Ta", 0.1415, 0.6315, 0.5744], ["O", 0.9744, 0.0807, 0.8548], ["O", 0.2147, 0.9341, 0.6938], ["O", 0.2556, 0.7613, 0.7615], ["Mg", 0.5243, 0.7588, 0.3114], ["O", 0.1672, 0.6382, 0.8851], ["Ta", 0.0737, 0.9874, 0.702], ["O", 0.346, 0.5123, 0.3494], ["Mg", 0.1078, 0.6588, 0.8141], ["Mg", 0.7715, 0.666, 0.6281], ["O", 0.0103, 0.2768, 0.4814], ["Ta", 0.2134, 0.2202, 0.5893], ["Mg", 0.7521, 0.8957, 0.4143], ["O", 0.2684, 0.9377, 0.2774], ["O", 0.0686, 0.1585, 0.7084], ["O", 0.7354, 0.0765, 0.4271], ["O", 0.9269, 0.8991, 0.7601], ["Ta", 0.4667, 0.5742, 0.4143], ["O", 0.1587, 0.9416, 0.3764], ["Ta", 0.329, 0.2076, 0.8157], ["O", 0.5762, 0.6761, 0.478], ["O", 0.0479, 0.3527, 0.8971], ["O", 0.6078, 0.3303, 0.565], ["O", 0.4313, 0.385, 0.7527], ["Mg", 0.2953, 0.5432, 0.6441], ["O", 0.5246, 0.0056, 0.6082], ["O", 0.3324, 0.3514, 0.5359], ["O", 0.4496, 0.967, 0.4648], ["Ta", 0.9173, 0.1434, 0.5343], ["O", 0.4855, 0.6998, 0.794], ["O", 0.6654, 0.2895, 0.3766], ["O", 0.081, 0.1034, 0.5277], ["Mg", 0.3907, 0.0319, 0.7331], ["Ta", 0.5823, 0.3654, 0.7235], ["H", 0.8764, 0.3137, 0.2121], ["H", 0.6999, 0.7621, 0.2498], ["H", 0.0912, 0.3646, 0.2557], ["H", 0.6602, 0.617, 0.275], ["H", 0.4495, 0.3902, 0.8942], ["H", 0.1297, 0.5389, 0.8954], ["H", 0.04, 0.2996, 0.928], ["H", 0.1991, 0.696, 0.9155]]}, "definitions": "The barrier for holes is the channel's valence edge less the insulator's, and that for electrons is the insulator's conduction edge less the channel's. By our own rule, the glass's valence edge passes over one filled level for every 20 anions, which in oxides usually puts it 0.2 to 0.7 eV under the highest, and with nitrogen can put it further. Its conduction edge passes over up to as many empty levels that are spread over fewer than ten atoms.", "run_times": ["r²SCAN and HSE06 on the channel in our DFT code, 2 runs (3 to 12 atoms): 22 to 28 s each on 16 vCPUs (AMD EPYC, Intel Xeon).", "melt, quench and vibrations of the glass with PET-MAD, 6 runs (110 atoms): 1,496 to 3,610 s each on 4 vCPUs (AMD EPYC).", "r²SCAN relaxation of the glass in our DFT code, 6 runs (110 atoms): 138 to 618 s each on 16 vCPUs (AMD EPYC, Intel Xeon).", "levels of the glass in our DFT code, once with HSE06 and twice with dielectric-dependent PBE0, 6 runs (110 atoms): 251 to 332 s each on 16 vCPUs (AMD EPYC).", "melt and quench of the film with PET-MAD, 16 runs (133 atoms): 2,240 to 2,686 s each on 4 vCPUs (AMD EPYC).", "relaxation of the sheet on the film with PET-MAD and D3, 16 runs (169 atoms): 433 to 660 s each on 4 vCPUs (AMD EPYC).", "r²SCAN+rVV10 relaxation of the stack in our DFT code, 16 runs (169 atoms): 65 to 116 s each on 16 vCPUs (AMD EPYC, Intel Xeon)."]}